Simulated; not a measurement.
{"fragment": "MoO(OH)Br2", "formula": "MoHO2Br2", "face": "hexagonal MoSi₂(10-11)", "about": "Part of a network of reactions for the thermal atomic layer deposition of MoSi2 on itself. The slab was cut from the crystal at rev-vdW-DF2's lattice (a = 4.612, c = 6.600 Å), and is 6.8 Å thick, with its lowest 45% of atoms held and Si outermost. In rev-vdW-DF2 it had the lowest surface energy, by only 0.7%, of 24 endings of 6 low-index faces that aren't polar, each in its smallest cell, at chemical potentials midway between those of the film's equilibria with its two neighbouring solids. In rev-vdW-DF2's tests of this slab with Cl, CO and an adatom, a finer k-mesh than the energies' moved an energy of adsorption by up to 0.02 eV (1.5%), a wider cell (where the site was the same) by 0.02 eV (1.3%), and more held layers by 0.03 eV (2.0%), where the percentages are of those energies' mean size. The solid MoSi2 of a cycle's reactions is the usual form, against which this one's static energy is +0.028 eV an atom in rev-vdW-DF2. The film is taken to be this form of the crystal, though it may grow in another, or be amorphous.", "method": "Plane-wave PAW DFT. rev-vdW-DF2 made the structures and vibrations, from starts that learned potentials proposed, and r²SCAN+rVV10, optB88-vdW and RPBE are single points on those structures. optB88-vdW is close kin to rev-vdW-DF2, so their agreement shows little, and RPBE has no dispersion, so it binds large fragments too weakly. A star marks what is adsorbed. Each fragment is alone in its cell on a clean face, where a film that grows is crowded and rough. Energies are electronic, with no zero-point energy unless they say so. The slab is Mo18Si42, with its lowest 27 atoms held, in a cell of 1.07 nm² by 22.5 Å, with a dipole correction. Its k-mesh is 2×2 shifted for structures and 3×3 for energies, which are extrapolated from a Gaussian smearing of 0.2 eV. Each energy had a search for lower electronic states. rev-vdW-DF2's also tested for a magnet, and the other methods have spin only where it found one. Free molecules and solids were relaxed in rev-vdW-DF2 too, in cells and meshes of their own, and each method has one cutoff for them and the slab. Atoms count as bonded within 1.22 times the sum of their covalent radii plus 0.1 Å, and hollows of different stacking aren't told apart. Wavenumbers are with the slab held still, so by the reduced mass the stretch of a bond to one of its atoms is too low, by up to about half where that atom is much the lighter.", "search": "The learned potential PET-MAD relaxed 112 starts, which were made by docking it at random sites. It then tried 96 changes to the lowest. Another learned potential relaxed 144 more starts. DFT relaxed 5 of the proposed structures.", "known_errors": ["Against 9 binding energies of H, O and small molecules on Ru, Rh and Ir, derived from measurements, the mean absolute error was 0.33 eV (29% of the mean size) in rev-vdW-DF2, 0.49 (43%) in r²SCAN+rVV10, 0.33 (29%) in optB88-vdW and 0.29 (25%) in RPBE. In rev-vdW-DF2, all of them were too strong. RPBE's error is mostly that of NH₃ and two alkanes, which it binds too weakly or not at all. In rev-vdW-DF2, 7 differences between them of over 0.2 eV (0.61 on average) were 25% off, and 100% had the right sign. So rev-vdW-DF2 missed our pass mark (0.2 eV and 25%, with differences under 50% off and 85% right in sign). Trends between faces are barely tested. No measured case had a halogen, a precursor or a large ligand, or was on Mo or a compound.", "In all 26 whole reactions that were checked against tabulated enthalpies (of metal halides, carbonyls and RuO₄), all four methods put the way from the gaseous precursor to the film too far uphill, by a mean 1.6 to 1.9 eV a molecule (47% to 57% of the mean size). Their spread doesn't show this error, and how it's shared among the steps is unknown.", "A random 75 early fragments were searched again, about three times as hard and from another seed. In rev-vdW-DF2 that found a state over 0.1 eV lower (3% of a mean formation energy) in 6 of them, by at most 0.8 eV. The larger ones among them had had about 50 to 65 starts on PET-MAD, where later ones have 112."], "first_starts_that_became_something_else_on_PET-MAD": {"MoO(OH)Br* + Br*": 26, "MoOBr2* + OH*": 7, "MoOBr* + OH* + Br*": 4, "Mo(OH)Br2* + O*": 4, "others": 1}, "formation_energy_eV": {"reaction": "Mo(solid) + 2 HBr(g) + 2 H2O(g) → MoO(OH)Br2* + 2.5 H2(g)", "rev-vdW-DF2": -3.78, "r²SCAN+rVV10": -4.14, "optB88-vdW": -4.15, "RPBE": -2.21, "range": "1.94 eV, 54% of their mean size (0.37 eV without RPBE)", "signs": "agree"}, "in_rev-vdW-DF2": {"bonded": "Mo to 2 Mo and 2 Si; Br to 1 Si; O to 1 Si; O to 1 Mo and 1 Si", "bonds_to_the_slab_Å": {"Mo1–Si(s)": [2.44, 3.01], "Mo1–Mo(s)": [2.95, 2.97], "Br2–Si(s)": [2.87], "O4–Si(s)": [1.76], "O6–Si(s)": [1.74], "O6–Mo(s)": [2.18]}, "own_bonds_Å": {"Mo1–Br2": 2.56, "Mo1–Br3": 2.53, "Mo1–O4": 2.21, "O4–H5": 0.98, "Mo1–O6": 1.98}, "bader_charge_e": -1.79, "bader_charges_e": {"Mo1": 1.2, "Br2": -0.42, "Br3": -0.47, "O4": -1.36, "H5": 0.58, "O6": -1.32}, "work_function_eV": {"clean": 5.07, "with_it": 5.32}, "d_band_centre_of_the_bonded_atoms_when_clean_eV": -0.19, "moment_of_the_cell_μB": 0.5, "largest_move_of_a_slab_atom_Å": 0.44, "poses_and_their_eV_above_it_on_the_structures_mesh": [["Mo to 2 Mo and 2 Si; Br to 1 Si; O to 1 Si; O to 1 Mo and 1 Si", 0.0], ["Mo to 2 Mo and 2 Si; Br to 1 Si; O to 1 Si; O to 1 Mo and 1 Si", 0.02]], "structure_Å": "Mo1 0.00 0.00 1.03; Br2 0.52 2.13 2.35; Br3 1.06 -1.19 2.99; O4 -1.19 -1.86 1.07; H5 -0.71 -2.51 1.63; O6 -1.79 0.69 0.54; Mo(s) 0.47 -1.13 -1.67; Mo(s) -0.93 1.71 -1.19; Si(s) 1.53 1.07 -0.54; Si(s) 2.49 -1.38 0.06; Si(s) 0.09 3.77 0.03; Si(s) -1.70 -2.40 -0.52; Si(s) -3.40 0.21 0.10"}, "run_times": ["a search for a fragment's poses with the learned potential PET-MAD (66 atoms): 742 s on 16 vCPUs (AMD EPYC).", "relaxations with a learned potential, and not DFT (66 atoms): 29 s on one shared H100.", "rev-vdW-DF2 relaxation of a slab, 6 runs (60 to 66 atoms): 35 to 384 s each on 16 vCPUs (AMD EPYC, Intel Xeon).", "rev-vdW-DF2 single point on a slab, with a search for lower electronic states, 3 runs (60 to 66 atoms): 17 to 454 s each on 16 vCPUs (AMD EPYC, Intel Xeon).", "r²SCAN+rVV10 single point on a slab, with a search for lower electronic states, 2 runs (60 to 66 atoms): 61 to 329 s each on 16 vCPUs (AMD EPYC, Intel Xeon).", "optB88-vdW single point on a slab, with a search for lower electronic states, 2 runs (60 to 66 atoms): 101 to 357 s each on 16 vCPUs (Intel Xeon).", "RPBE single point on a slab, with a search for lower electronic states, 2 runs (60 to 66 atoms): 34 to 133 s each on 16 vCPUs (AMD EPYC, Intel Xeon).", "rev-vdW-DF2 force constants of an adsorbate by finite differences in the DFT code (66 atoms): 906 s on 16 vCPUs (Intel Xeon)."]}